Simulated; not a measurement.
{"formula": "Ti3MnCo4", "space_group": "R-3m", "property": "magnetocrystalline anisotropy and orbital moments", "method": {"name": "r²SCAN with spin–orbit coupling, in the projected form, by second variation, summed by tetrahedra", "program": "dft", "known_error": "On 20 ferromagnetic metals in our tests, given their measured structures and orders, it had the measured easy direction for 16 and the anisotropy constant within a factor of two for 10, but another order can reverse its sign. r²SCAN has no unique form for spins that can tilt. On 60 random magnets with small cells, in the DFT code but with smearing, older PAW data and coarser k-meshes, the spin–orbit part in its multicollinear form, which we trust less, differed from the projected form's by a median of 21%, and had the other sign for 6. In the projected form, second variation came within 10% of self-consistent runs for 56 of the 58 of those that had both."}, "notes": ["The anisotropy is for 0 K, and includes the dipolar energy. We haven't tested the orbital moments against measurements.", "An element's sites are numbered as they come in the structure.", "The remaining notes are on the crystal's structure and ground state.", "r²SCAN can give a metal moments that are too large, or that the real one lacks, and can choose the wrong order."], "structure": {"cell": {"a": 4.189, "c": 20.434}, "sites": [["Ti", "3a", 0, 0, 0], ["Ti", "6c", 0, 0, 0.2468], ["Mn", "3b", 0, 0, 0.5], ["Co", "6c", 0, 0, 0.1237], ["Co", "6c", 0, 0, 0.374]], "relaxed_in": "r²SCAN", "starting_structure": "a calculated one from the Alexandria database"}, "values": {"anisotropy_constant_MJ_per_m3": -0.1, "anisotropy_energy_meV_per_magnetic_atom": -0.013, "easy_plane_at_right_angles_to": "c", "direction_is_clear_of_the_k_point_error": true, "field_that_turns_it_out_of_the_plane_T": 0.34, "spin_magnetisation_T": 0.77, "orbital_moments_μB": {"spins along c": {"Ti1": -0.016, "Ti2": -0.013, "Mn": 0.014, "Co1": 0.045, "Co2": 0.042}, "spins along a": {"Ti1": -0.013, "Ti2": -0.013, "Mn": 0.013, "Co1": 0.043, "Co2": 0.042}}}, "ground_state": {"method": "r²SCAN", "program": "dft", "energy_above_hull_meV_per_atom": 0, "magnetic_order": "ferromagnetic"}, "notes_on_the_results": {"notes": ["Spin–orbit coupling is added to the collinear state by second variation. In r²SCAN the spin moments within atomic spheres are Ti1 −0.37, Ti2 −0.41, Mn 3.51, Co1 1.43, Co2 1.37 μB. The magnetic atoms are taken to be those of Mn, Co1 and Co2.", "The spins lie in the plane at right angles to c. Along c they cost 0.0134 meV per magnetic atom more, so K = −0.104 MJ/m³, to within about 0.001 from the k-points and how they are summed.", "In meV per magnetic atom, the energy along a less that along c is made of −0.0049 from spin–orbit coupling in second variation with smearing, −0.0001 from removing the smearing and −0.0085 from the dipolar fields between the atoms (without a sample's shape). Half the change in each element's spin–orbit energy is Ti +0.0014, Mn −0.0063, Co +0.0003. That splits what two elements cause together equally between them, and would add up to the first part if second order were exact.", "Orbital moments are means over a site's atoms, projected on orthogonalised (Löwdin) atomic orbitals, in second variation, and positive where parallel to the atom's spin.", "As a magnet it has no easy axis, and so no magnetic hardness.", "The dipolar part is summed over the spin density of the run without spin–orbit coupling. It leaves out each atom's field on itself, taking an atom to be all the points that lie nearest to it. With touching spheres as the atoms, it would be −0.0084 meV per magnetic atom, in place of −0.0085.", "In its projected form, r²SCAN sees the spin density only along the direction that is being tested, so a tilt of the spins away from that direction has no exchange field.", "The finest k-mesh has 3,136 points. The directions' energies are summed on it by tetrahedra, which have no smearing but converge more slowly with the k-mesh. The density, the spin and orbital moments and the elements' shares have a Gaussian smearing of 0.1 eV. The PAW data and the cutoff, of 561 eV, are the defaults of the DFT code."]}, "run_times": {"this_property": ["r²SCAN single point (8 atoms, 392 k-points, spin-polarised): 11 s on 4 vCPUs (Intel Xeon).", "NumPy and SciPy, dipolar sum over the spin density: 2 s on 4 vCPUs (Intel Xeon).", "r²SCAN single point with force-theorem magnetic anisotropy, continued from the converged state, 2 runs (8 atoms, 392 k-points, spin-polarised): 30 s and 1.7 min (3,136-point k-mesh for the non-self-consistent bands) on 4 vCPUs (Intel Xeon).", "Together these used 9.6 vCPU-minutes."]}}